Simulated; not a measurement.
{"material": "amorphous B₅₇N₄₃ at 2.684 g/cm³", "family": "covalent amorphous films", "design": {"base": "B", "second": "N", "second_percent": 43, "third": null, "third_percent": 0, "fourth": null, "fourth_percent": 0, "packing": 78}, "nominal_atomic_percent": {"B": 57.0, "N": 43.0}, "method": "Learned potentials (NEPs) cooled 6 melts of about 100 atoms (starting temperature 4300 to 4900 K) at 9.4 to 42 K/ps, at the design's density. Of several coolings of each, the amorphous one of lowest energy was annealed by the learned potential PET-MAD. The amorphous ones were 4 from NEP89. r²SCAN+rVV10 then relaxed each glass's atoms at 0 K. Springs hindered gas molecules from forming while it was hot, and where there is Si they also hinder any O from bonding to C or H. The density is an input. So fast a quench leaves far more dangling bonds than a real film has, and the composition may really crystallise or unmix. VASP then calculated the cells in r²SCAN+rVV10 at one k-point, without spin. A cell counts as relaxed if no force is over 0.15 eV/Å. A learned potential proposes how the ions follow a strain or a field, and directions in which it slides are pinned. That can leave one cell's modulus a fifth too high. The moduli are Voigt's averages, an upper bound. Neighbours are counted within 0.4 Å of the sum of their covalent radii but not across four-membered rings, and their means are over the atoms other than hydrogen. The mean bond length averages each kind of bond's median, and leaves out bonds to hydrogen. The formation energy is from the elements' crystals and molecules, whose runs had their own cutoff and k-meshes, with no correction. The electrons' responses are plain r²SCAN's. The spectrum is of independent electrons on a finer mesh, with the empty bands raised by HSE06's shift. The index is at 633 nm, from ε∞ in a finite field, with that spectrum's dispersion. A defect's absorption can pull a cell's index below √ε∞.", "check_against_measurements": {"summary": "Against measurements on deposited films, at their measured densities, this method's mean error, and its root-mean-square error in a change, were: Young's modulus 15% high and 31% (9 cases, and 4 with no value); index 31% high and 76% (10 cases, and 7 with no value); dielectric constant κ 4% low and 23% (13 cases, and 1 with no value). Over amorphous materials of all sorts, they were 1% high and 2% for 50 bond lengths, and 1% high and 13% for 53 coordination numbers. The index did no better than predicting no change. No formation energy or thermal conductivity was compared.", "properties": {"Young's modulus": {"bar": "missed, with an error in a change of 31%, against a bar of 22% and 143% for predicting no change", "least_change_taken_as_resolved": "37%"}, "dielectric constant κ": {"bar": "missed, with an error in a change of 23%, against a bar of 15% and 40% for predicting no change", "least_change_taken_as_resolved": "27%"}, "mean bond length": {"bar": "missed, with an error in a change of 2.7% among films, against a bar of 2% and 22% for predicting no change", "least_change_taken_as_resolved": "4%"}, "mean coordination number": {"bar": "missed, with an error in a change of 13% (15% among films), against a bar of 10% and 69% for predicting no change", "least_change_taken_as_resolved": "17%"}}, "failed": {"refractive index": "an error in a change of 76%, against a bar of 3.5% and 18% for predicting no change"}}, "density_g_per_cm3": {"mean": 2.684, "standard_error": 0.0, "cells": 4}, "youngs_modulus_gpa": {"mean": 379.855, "standard_error": 5.534, "cells": 4}, "refractive_index": {"mean": 2.523, "standard_error": 0.046, "cells": 3}, "static_dielectric_constant": {"mean": 9.181, "standard_error": 0.52, "cells": 2}, "mean_coordination": {"mean": 3.62, "standard_error": 0.037, "cells": 4}, "mean_bond_length_angstrom": {"mean": 1.555, "standard_error": 0.0, "cells": 4}, "formation_energy_ev_per_atom": {"mean": -0.733, "standard_error": 0.008, "cells": 4}, "pressure_gpa": {"mean": 1.297, "standard_error": 1.014, "cells": 4}, "reuss_lower_bound_on_youngs_modulus_gpa": 354.315, "neighbours": {"B": {"B": {"number": 1.149, "median_distance_angstrom": 1.775}, "N": {"number": 2.601, "median_distance_angstrom": 1.506}}, "N": {"B": {"number": 3.448, "median_distance_angstrom": 1.506}}}, "notes_on_the_results": {"remarks": ["2 of the 6 melts ended with crystallites or stacked layers, and are left out.", "Cell 2 gave no ions' response. The learned potential, which proposes the ions' moves, kept sliding into other minima.", "HSE06's highest filled and lowest empty levels at Γ, which may be a defect's, lie 1.70, 1.35, 1.76 eV apart in the cells. It puts the six levels on each side of the gap 0.75 eV further apart, on average, than r²SCAN does.", "The cells' own indices are 2.595, 2.538, 2.436.", "These cells' mean spectrum absorbs at the index's wavelength (α is about 40,000 cm⁻¹), so that figure is the real part."]}, "run_times": ["melt and quenches on learned NEPs in LAMMPS, and an anneal on PET-MAD-S 1.6, 6 runs (100 atoms): 3,081 to 4,893 s each on 4 vCPUs (AMD EPYC, Intel Xeon).", "r²SCAN+rVV10 relaxation in VASP, 4 runs (100 atoms): 397 to 869 s each on 16 vCPUs (AMD EPYC, Intel Xeon).", "r²SCAN response to a field in VASP, 3 runs (100 atoms): 305 to 652 s each on 16 vCPUs (AMD EPYC, Intel Xeon).", "r²SCAN+rVV10 force constants in VASP, 2 runs (100 atoms): 678 to 828 s each on 16 vCPUs (AMD EPYC, Intel Xeon).", "r²SCAN+rVV10 elastic constants in VASP, 4 runs (100 atoms): 597 to 1,064 s each on 16 vCPUs (AMD EPYC, Intel Xeon).", "HSE06 levels in VASP, 3 runs (100 atoms): 60 to 88 s each on 16 vCPUs (AMD EPYC).", "r²SCAN optical spectrum in VASP, 3 runs (100 atoms): 262 to 373 s each on 16 vCPUs (AMD EPYC, Intel Xeon).", "r²SCAN+rVV10 force constants in VASP, with no result: 432 s on 16 vCPUs (AMD EPYC)."]}